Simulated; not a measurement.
{"formula": "EuHCl", "space_group": "P4/nmm", "property": "lattice thermal conductivity", "of": {"temperature_K": 600}, "method": {"name": "the phonons' Boltzmann equation with three-phonon, four-phonon and isotope scattering but none by spins, and wave-like tunnelling between branches, on forces from r²SCAN", "program": "The DFT code, phono3py 4.13 and FourPhonon 1.3, with our own scripts for the force constants", "known_error": "In our test of r²SCAN near 300 K on 7 crystals with such strongly damped phonons, it was typically a factor of 1.4 from the measured value, and mostly too low. None of those was a metal or a magnet, or held hydrogen."}, "notes": ["The crystal is taken as perfectly ordered, and any mixing of its elements on one kind of site, as in a solid solution, would usually lower the conductivity, and greatly if their masses differ widely.", "The conductivity is a mean over directions, for the perfect lattice as it is at 0 K, whether or not that survives to this temperature.", "The force constants were fitted to the forces in 108 randomly displaced supercells, with Born charges found by perturbation theory with PBEsol+U, on the crystal as relaxed in that, with a U of 8.8 eV on Eu.", "The forces are those of the ferromagnetic state that was calculated, at 0 K. Heat that the spins carry is left out, and so is their scattering of phonons. That scattering would lower the lattice's part, above all where the spins are disordered. In our test at 300 K, MnF₂, MnO and MnTe, and NiO and Fe₂O₃ with a U, came out at 0.7 to 1.4 times their measured conductivities, but Cr₂O₃ at 3.4 times.", "The strongest bonds set the cubic forces' share, which says little of a loosely held atom.", "The carriers' medians are weighted by the heat that each mode carries, and that of the free path needn't be the product of the other two. These medians follow whichever modes still carry the heat, so more scattering can raise them.", "Branches are counted from the lowest at each wavevector.", "The phonons' mesh has 2,025 wavevectors, and a listed mode's share of the heat is that of all its equivalent wavevectors together. The modes nearest Γ also stand for the longer waves that the mesh misses, so their shares, and those of the lowest frequencies, depend on the mesh.", "Tunnelling between branches is in the conductivity, and is left out of the shares of the heat and of the medians.", "Hydrogen's zero-point motion is large, and its effect on the force constants is left out. In our test, r²SCAN gave LiH 1.5 times its measured conductivity, and NaH 3 times a pressed pellet's.", "The heat capacity and the diffusivity too are the vibrations' alone.", "Wavevectors q are in the reciprocal axes of the conventional cell.", "The remaining notes are on the crystal's structure and ground state.", "r²SCAN can make the volume of a compound of divalent Eu 5% too small.", "r²SCAN puts europium's filled 4f states too high, so the real gap may be much wider than r²SCAN's.", "r²SCAN can choose the wrong magnetic order, or give one to a crystal that really has none."], "caution": "Some of these results are doubtful; see the notes after them.", "structure": {"origin_choice": 2, "cell": {"a": 4.013, "c": 6.926}, "sites": [["Eu", "2c", 0.25, 0.25, 0.201], ["H", "2a", 0.75, 0.25, 0], ["Cl", "2c", 0.25, 0.25, 0.6491]], "relaxed_in": "r²SCAN", "starting_structure": "a calculated one from the Materials Project"}, "values": {"conductivity_W_per_m_K": 1.6, "conductivity_by_axis_W_per_m_K": {"a": 1.8, "b": 1.8, "c": 1.0}, "isotopically_pure_conductivity_W_per_m_K": 1.6, "conductivity_in_100_nm_grains_W_per_m_K": 1.3, "conductivity_by_axis_within_one_100_nm_grain_W_per_m_K": {"a": 1.6, "b": 1.6, "c": 0.86}, "frequency_below_which_heat_is_carried_in_100_nm_grains_cm-1": {"50%": 64, "90%": 115}, "percent_of_heat_by_the_lowest_three_branches_in_100_nm_grains": 68, "lattice_thermal_diffusivity_mm2_per_s": 0.78, "isochoric_heat_capacity_MJ_per_m3_K": 1.99, "heat_carriers": {"median_free_path_nm": 6.9, "median_speed_km_per_s": 1.9, "median_lifetime_ps": 3.6, "percent_of_heat_capacity_that_carries_half_the_heat": 2.2}, "frequency_below_which_heat_is_carried_cm-1": {"50%": 57, "90%": 112}, "percent_of_heat_by_frequency_cm-1": {"0 to 20": 11, "20 to 40": 24, "40 to 60": 17, "60 to 80": 18, "80 to 100": 13, "100 to 120": 9, "120 to 140": 1, "140 to 160": 2, "over 160": 4}, "percent_of_heat_by_branch": {"1": 21, "2": 23, "3": 29, "4": 5, "5": 11, "6": 5, "7 to 18": 7}, "modes_that_carry_the_most_heat": [{"branch": 3, "at": "q = (1/15, 0, 0)", "equivalent_wavevectors": 4, "frequency_cm-1": 21, "speed_km_per_s": 3.8, "lifetime_ps": 43, "percent_of_heat": 5.9}, {"branch": 3, "at": "q = (1/15, 0, 1/9)", "equivalent_wavevectors": 8, "frequency_cm-1": 29, "speed_km_per_s": 3.7, "lifetime_ps": 14, "percent_of_heat": 3.1}, {"branch": 1, "at": "q = (1/15, 1/15, 0)", "equivalent_wavevectors": 4, "frequency_cm-1": 18, "speed_km_per_s": 2.3, "lifetime_ps": 52, "percent_of_heat": 2.2}, {"branch": 1, "at": "q = (1/15, 0, 1/9)", "equivalent_wavevectors": 8, "frequency_cm-1": 15, "speed_km_per_s": 1.9, "lifetime_ps": 29, "percent_of_heat": 1.7}, {"branch": 1, "at": "q = (1/15, 0, 0)", "equivalent_wavevectors": 4, "frequency_cm-1": 13, "speed_km_per_s": 2.4, "lifetime_ps": 30, "percent_of_heat": 1.6}, {"branch": 2, "at": "q = (1/15, 1/15, 1/9)", "equivalent_wavevectors": 8, "frequency_cm-1": 22, "speed_km_per_s": 2.3, "lifetime_ps": 20, "percent_of_heat": 1.5}, {"branch": 3, "at": "q = (0, 0, 1/9)", "equivalent_wavevectors": 2, "frequency_cm-1": 18, "speed_km_per_s": 3.3, "lifetime_ps": 28, "percent_of_heat": 1.4}, {"branch": 3, "at": "q = (1/15, 1/15, 1/9)", "equivalent_wavevectors": 8, "frequency_cm-1": 37, "speed_km_per_s": 3.7, "lifetime_ps": 5.1, "percent_of_heat": 1.0}], "heat_capacity_weighted_anharmonic_linewidth_percent_of_frequency": 7.9, "cubic_forces_at_classical_thermal_displacements_percent_of_harmonic": 29, "four_phonon_percent_of_heat_carrying_phonons_scattering": 13, "tunnelling_percent_of_conductivity": 7}, "ground_state": {"method": "r²SCAN", "program": "dft", "energy_above_hull_meV_per_atom": 0, "magnetic_order": "ferromagnetic"}, "notes_on_the_results": {"notes": ["The conductivity would be 16% higher without four-phonon scattering, and 2% lower in the relaxation-time approximation.", "Our own correction for the longest sound waves, which phono3py's mesh samples poorly, gives 9% of the conductivity.", "The grains' walls are taken to scatter every phonon. The conductivity in grains includes 0.11 W/(m K) of tunnelling, which was calculated again with the walls' scattering added to the modes' widths. The values by axis within one grain include tunnelling.", "Tunnelling isn't calculated again for the mean values without four-phonon scattering and with one isotope of each element, but is held at 0.11 W/(m K).", "By the fitted force constants, the lowest optical mode at Γ is 80 cm⁻¹, moving the atoms mostly perpendicular to c, with 93% of its kinetic energy on Eu; and the lowest mode of the waves that double the cell, at Z, is 43 cm⁻¹, moving the atoms mostly perpendicular to c, with 92% of its kinetic energy on Eu. A mode can be low because its atoms are heavy, so these shares needn't show which atom is held most loosely.", "At 600 K its phonons are strongly damped. Heat then also shifts their frequencies, which is left out, and can change the value by a third or more.", "A separate calculation of its harmonic spectrum, by frozen waves, found no imaginary mode at its own wavevectors."]}, "run_times": {"this_property": ["Drawing of randomly displaced supercells: 1 s on 4 vCPUs (Intel Xeon).", "r²SCAN single point, 112 runs (spin-polarised): from 12 s (18 atoms, 45 k-points) to 75 s (30 atoms, 80 k-points) on 16 vCPUs (AMD EPYC), summing to 50 min.", "PBEsol+U single point, 2 runs (6 atoms, spin-polarised): 6 s (96 k-points) and 8 s (384 k-points) on 4 vCPUs (AMD EPYC).", "PBEsol+U relaxation (6 atoms, 96 k-points, spin-polarised, 5 steps): 9 s on 4 vCPUs (AMD EPYC).", "PBEsol+U single point with band energies, 3 runs (6 atoms, 384 k-points, spin-polarised): from 8 s (bands at 10 k-points) to 14 s (bands at 81 k-points) on 4 vCPUs (AMD EPYC), summing to 32 s.", "PBEsol+U DFPT permittivity and Born charges with their ground state (6 atoms, 128 k-points, further k-points of its own for the field's response, spin-polarised): 23 s on 4 vCPUs (AMD EPYC).", "phono3py and FourPhonon, phonon Boltzmann transport with three-phonon scattering and randomly sampled four-phonon processes, after a fit of force constants to given forces (6 atoms, 2,025 three-phonon q-points): 3.7 min on 16 vCPUs (Intel Xeon).", "Together these used 14 vCPU-hours."]}}